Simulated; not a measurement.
{"step": "HI* → H* + I*", "face": "ZrSi₂(021)", "about": "Part of a network of reactions for the thermal atomic layer deposition of ZrSi2 on itself. The slab was cut from the crystal at rev-vdW-DF2's lattice (a = 3.698, b = 14.789, c = 3.674 Å), and is 8.9 Å thick, with its lowest 56% of atoms held and Si outermost. In rev-vdW-DF2 it had the lowest surface energy, by only 2.8%, of 36 endings of 9 low-index faces that aren't polar, each in its smallest cell, at chemical potentials midway between those of the film's equilibria with its two neighbouring solids. In rev-vdW-DF2's tests of this slab with Cl, CO and an adatom, a finer k-mesh than the energies' moved an energy of adsorption by up to 0.02 eV (1.3%), a wider cell (where the site was the same) by 0.03 eV (2.3%), and more held layers by 0.10 eV (7.1%), where the percentages are of those energies' mean size. By rev-vdW-DF2's static energies this ending would take up more Si even at the film's Si-poor limit, so a lone fragment here binds to a face that would probably be partly covered.", "method": "Plane-wave PAW DFT in our DFT code. rev-vdW-DF2 made the structures and vibrations, from starts that learned potentials proposed, and r²SCAN+rVV10, optB88-vdW and RPBE are single points on those structures. optB88-vdW is close kin to rev-vdW-DF2, so their agreement shows little, and RPBE has no dispersion, so it binds large fragments too weakly. A star marks what is adsorbed. Each fragment is alone in its cell on a clean face, where a film that grows is crowded and rough. Energies are electronic, with no zero-point energy unless they say so. The slab is Zr18Si36, with its lowest 30 atoms held, in a cell of 0.92 nm² by 25 Å, with a dipole correction. Its k-mesh is 2×2 shifted for structures and 3×3 for energies, which are extrapolated from a Gaussian smearing of 0.2 eV. Each energy had a search for lower electronic states. rev-vdW-DF2's also tested for a magnet, and the other methods have spin only where it found one. Wavenumbers are with the slab held still, so by the reduced mass the stretch of a bond to one of its atoms is too low, by up to about half where that atom is much the lighter. Reactants and products are each at their lowest found, and apart, from runs that aren't among those timed here. Free molecules and solids were relaxed in rev-vdW-DF2 too, in cells and meshes of their own, and each method has one cutoff for them and the slab. Atoms count as bonded within 1.22 times the sum of their covalent radii plus 0.1 Å, and hollows of different stacking aren't told apart.", "search": "The learned potential PET-MAD began 18 scans and 40 guesses with the bonds half made, and refined the lowest, which it also tried at 24 other places. Another learned potential climbed from 32 copies of the lowest tops. DFT tried 3 of the lowest paths, and a lower one may exist. Moves between sites and conformers are taken to be faster than the step. One calculator jumped between all these structures, which is the likely cause of any warning on its trajectory's energy.", "known_errors": ["Against 15 barriers of small molecules on Ru, Rh, Ir and NiAl, derived from measurements (three are those of functionals that match molecular beams, one of them RPBE), the mean absolute error was 0.41 eV (46% of the mean size) in rev-vdW-DF2, 0.50 (55%) in r²SCAN+rVV10, 0.35 (39%) in optB88-vdW and 0.16 (18%) in RPBE. On average rev-vdW-DF2 put the 7 from the gas 0.56 eV (77%) too low, the 5 splittings on the surface 0.29 eV (31%) too low and the 3 recombinations 0.28 eV (22%) too high. In rev-vdW-DF2, 29 differences between them of over 0.2 eV (0.87 on average) were 58% off, and 86% had the right sign. So rev-vdW-DF2 missed our pass mark (0.2 eV and 25%, with differences under 50% off and 85% right in sign). RPBE met it. Trends between faces are barely tested. No measured case had a halogen, a precursor or a large ligand, or was on Mo or a silicide.", "A random 162 steps were searched again on PET-MAD alone, about three times as hard and from another seed. In rev-vdW-DF2 its top was over 0.1 eV lower (about 14% of a typical barrier) in 24, and that much higher in 11. Only 10 of the lower ones were converged saddles that lead to the products, and those were at most 0.5 eV lower.", "As a test of the program alone, VASP made r²SCAN+rVV10 single points on the same structures for 1099 steps of smaller fragments without spin. Its barriers differed from our DFT code's by a mean 0.004 eV (0.6% of their mean size), and by at most 0.03."], "outcome": "The top is a saddle that was converged on DFT's forces, with a negative curvature along its mode. DFT relaxations from its two sides gave the structures before and after it. Those could stop at 0.05 eV/Å, so either may be a shelf and no true minimum. The saddle's mode hardly changes the reacting I–H distance, so it's mainly another motion, such as a turn, a slide or an approach to the slab.", "top_above_the_reactants_eV": {"rev-vdW-DF2": 0.15, "r²SCAN+rVV10": 0.16, "optB88-vdW": 0.17, "RPBE": 0.21, "range": "0.06 eV, 35% of their mean size (0.02 eV without RPBE)"}, "top_above_the_free_molecule_eV": {"rev-vdW-DF2": -0.34, "r²SCAN+rVV10": -0.32, "optB88-vdW": -0.33, "RPBE": 0.23, "range": "0.57 eV, 187% of their mean size (0.02 eV without RPBE)", "signs": "differ, but only by RPBE's"}, "reaction_energy_eV": {"rev-vdW-DF2": -1.96, "r²SCAN+rVV10": -2.2, "optB88-vdW": -1.93, "RPBE": -1.84, "range": "0.36 eV, 18% of their mean size (0.27 eV without RPBE)", "signs": "agree"}, "rates": {"about": "By transition-state theory, at kT/h over the highest in free energy of the top and the two sides, with no tunnelling, diffusion or count of equivalent paths. Where two fragments meet, a constant is per site, and is to be multiplied by both coverages. The adsorbate's atoms vibrate harmonically on a rigid slab, with imaginary modes and those under 50 cm⁻¹ raised to that, which understates the entropy of what is loosely bound.", "°C": [200, 300, 400], "forward": {"rev-vdW-DF2_zero_point_change_to_the_top_eV": -0.04, "rev-vdW-DF2_prefactor_over_the_top_at_300_°C_per_s": "7.4e+12", "log10_rate_constant_per_s": {"rev-vdW-DF2": [11.6, 11.9, 12.1], "r²SCAN+rVV10": [11.5, 11.8, 12.0], "optB88-vdW": [11.4, 11.7, 11.9], "RPBE": [11.0, 11.3, 11.6], "range": [0.6, 0.6, 0.5], "range_without_RPBE": [0.2, 0.2, 0.2]}}, "backward": {"rev-vdW-DF2_zero_point_change_to_the_top_eV": -0.06, "rev-vdW-DF2_prefactor_over_the_top_at_300_°C_per_s": "2.7e+13", "log10_rate_constant_per_s": {"rev-vdW-DF2": [-8.4, -4.6, -1.8], "r²SCAN+rVV10": [-11.0, -6.7, -3.7], "optB88-vdW": [-8.4, -4.5, -1.8], "RPBE": [-7.8, -4.0, -1.4], "range": [3.2, 2.7, 2.3], "range_without_RPBE": [2.6, 2.2, 1.9]}}, "from_the_gas": {"about": "Of an ideal gas that is trapped at every collision, and then either leaves or takes this step, on 15 sites a nm².", "collisions_per_site_and_s_at_10_Pa": [7100.0, 6500.0, 6000.0], "log10_chance_per_collision": {"rev-vdW-DF2": [0.0, 0.0, -0.1], "r²SCAN+rVV10": [0.0, -0.1, -0.1], "optB88-vdW": [0.0, -0.1, -0.1], "RPBE": [-4.6, -4.1, -3.7], "range": [4.6, 4.1, 3.6], "range_without_RPBE": [0.0, 0.1, 0.0]}}}, "in_rev-vdW-DF2": {"apart": {"HI*": "I to 1 Zr", "H*": "H to 1 Si and 1 Zr", "I*": "I to 1 Si and 1 Zr"}, "along_the_path": {"before": {"eV_against_the_top_on_the_structures_mesh": -0.02, "parting_I1–H2_Å": 1.68, "bonded": "I to 1 Zr"}, "top": {"eV_against_the_top_on_the_structures_mesh": 0.0, "parting_I1–H2_Å": 1.71, "bonded": "I to 1 Zr"}, "after": {"eV_against_the_top_on_the_structures_mesh": -1.09, "parting_I1–H2_Å": 3.2, "bonded": "I to 2 Si and 1 Zr; H to 1 Si and 1 Zr"}}, "at_the_top": {"bonds_to_the_slab_Å": {"I1–Zr(s)": [3.19]}, "own_bonds_Å": {"I1–H2": 1.71}, "bader_charge_e": -0.05, "bader_charges_e": {"I1": 0.01, "H2": -0.06}, "work_function_eV": {"clean": 4.95, "with_it": 4.6}, "d_band_centre_of_the_bonded_atoms_when_clean_eV": 1.29, "largest_move_of_a_slab_atom_Å": 0.12, "wavenumbers_cm-1": "370i 43 52 67 358 1596", "structure_Å": "I1 0.00 0.00 1.88; H2 1.66 0.40 1.97; Zr(s) 0.68 -0.35 -1.22"}}, "notes": ["No barrier was sought between the gas and its adsorbed state."], "run_times": ["a search for a fragment's poses with the learned potential PET-MAD (56 atoms): 112 s on 16 vCPUs (AMD EPYC).", "a search for a step's saddles with the learned potential PET-MAD (56 atoms): 685 s on 16 vCPUs (Intel Xeon).", "rev-vdW-DF2 search for a saddle and its ends in our DFT code, with the learned potential PET-MAD choosing the steps, 2 runs (56 atoms): 220 to 785 s each on 16 vCPUs (AMD EPYC, Intel Xeon).", "rev-vdW-DF2 relaxation of a slab in our DFT code (54 atoms): 18 s on 16 vCPUs (AMD EPYC).", "rev-vdW-DF2 single point on a slab in our DFT code, with a search for lower electronic states, 3 runs (54 to 56 atoms): 11 to 109 s each on 16 vCPUs (AMD EPYC).", "r²SCAN+rVV10 single point on a slab in our DFT code, with a search for lower electronic states, 2 runs (54 to 56 atoms): 76 to 105 s each on 16 vCPUs (Intel Xeon).", "optB88-vdW single point on a slab in our DFT code, with a search for lower electronic states, 2 runs (54 to 56 atoms): 30 to 50 s each on 16 vCPUs (AMD EPYC, Intel Xeon).", "RPBE single point on a slab in our DFT code, with a search for lower electronic states, 2 runs (54 to 56 atoms): 16 to 129 s each on 16 vCPUs (AMD EPYC, Intel Xeon).", "searches for saddles and their ends with a learned potential, and not DFT (56 atoms): 23 s on one shared H100.", "rev-vdW-DF2 force constants of an adsorbate by finite differences in our DFT code (56 atoms): 82 s on 16 vCPUs (AMD EPYC)."]}